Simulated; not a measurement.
{"formula": "CaMgIn2", "space_group": "Fm-3m", "property": "orbital make-up of the electronic states", "method": {"name": "r²SCAN, with Löwdin's projections of the states", "program": "our DFT code", "known_error": "In our tests on 61 crystals, our DFT code and VASP agreed within 0.05 eV on a centre and 1 point on a share nine times in ten, but another choice of orbitals often changes a share by 10 to 60% of itself, and typically moves a centre by 0.1 eV, or by 0.3 for an early metal's d and 0.7 for a metal's p."}, "notes": ["Our DFT code projects the states on free atoms' orbitals, made orthogonal by Löwdin's method, and our own script averages over energy, so counts and shares are approximate.", "A shell's centre is the mean energy of the middle 80% of its filled states, over all its element's atoms, and its marks are the means around their 10% and 90% points. Its count includes its share of the bonds, so a formally empty shell has one too.", "Energies are from the Fermi level, and states are counted down to −17 eV. A shell may have gaps between its marks, so its centre is a mean and needn't be a level. Weight in a distant band can pull a mark far out, and the centre too.", "Densities of states are of both spins, and are converged to about 5%, except beside narrow peaks and in dips. Those at the Fermi level are averaged over about 0.1 eV, so beside a steep edge they take in its tail.", "The rest of the states lies in shells that aren't named, such as most elements' outer s, or in no orbital, as between the atoms. Most metals' empty p shells aren't projected on, so their neighbours' counts and shares take in part of that weight.", "The empty d shell of Ca is projected on for the shares, and not for the counts.", "The d shell of Ca is wide enough to take in part of the neighbours' states, so its weight at the Fermi level can be too high.", "These states are calculated without spin–orbit coupling, which would split In 5p."], "caution": "Some of these results are doubtful; see the notes after them.", "values": {"filled_shells": {"In 5s": {"electrons_per_atom": 1.6, "centre_eV": -5.39, "lower_mark_eV": -7.5, "upper_mark_eV": -1.6}, "In 5p": {"electrons_per_atom": 2.7, "centre_eV": -2.36, "lower_mark_eV": -5.7, "upper_mark_eV": -0.6}}, "states_at_the_fermi_level_per_eV_per_atom": 0.28, "mean_states_per_eV_per_atom_in_ranges_from_the_fermi_level": {"−1.5 to 0 eV": 0.39, "−0.3 to 0 eV": 0.25, "0 to 0.3 eV": 0.35, "0 to 1.5 eV": 0.45}, "shares_at_the_fermi_level_percent": {"In 5p": 55, "Ca 3d": 18, "In 5s": 16, "the rest": 10}, "states_at_the_fermi_level_per_eV_per_atom_of_its_element": {"Ca 3d": 0.2, "In 5s": 0.091, "In 5p": 0.31}}, "structure": {"cell": {"a": 7.384}, "sites": [["Ca", "4a", 0, 0, 0], ["Mg", "4b", 0.5, 0.5, 0.5], ["In", "8c", 0.25, 0.25, 0.25]], "relaxed_in": "r²SCAN", "starting_structure": "a calculated one from the Alexandria database"}, "ground_state": {"method": "r²SCAN", "program": "our DFT code", "energy_above_hull_meV_per_atom": 70, "magnetic_order": "none"}, "notes_on_the_results": {"notes": ["Averaged over about 0.1 eV, the curve that gives the ranges' means has 0.150 at its own Fermi level, so the figures at the Fermi level depend much on how the states are smeared and sampled.", "Within 1.5 eV of the Fermi level the density of states, per eV and atom and averaged over about 0.1 eV, is highest (0.57) at +1.30 eV. Within 1.5 eV of the Fermi level it is lowest (0.15) at the Fermi level."]}, "run_times": {"this_property": ["Our DFT code, r²SCAN single point with density of states, 2 runs (4 atoms, 8×8×8 k-mesh, 16×16×16 k-mesh for the density of states): 9 to 10 s each on 4 vCPUs (AMD EPYC).", "Of these, the runs added for the analysis of the shells (methods run: r²SCAN) used 40 vCPU-seconds.", "Of these, the runs added for the analysis of the Fermi level (methods run: r²SCAN) used 36 vCPU-seconds.", "A calculation may also rest on runs that weren't added for it."]}}